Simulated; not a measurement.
{"formula": "La2Pt8B", "space_group": "Amm2", "property": "electric field gradients and quadrupole couplings", "method": {"name": "r²SCAN", "program": "dft", "known_error": "These runs use's own PAW data, which differ from the ground state's."}, "notes": ["The gradients are for atoms at rest. Vzz is the tensor's principal value of largest size. A coupling is the size of eQVzz/h, for the isotope's tabulated quadrupole moment Q (Stone, IAEA, INDC(NDS)-0833, 2021). A site's number counts its element's sites in the structure's order.", "Spin–orbit coupling is left out, which can move the gradients at and beside Pt. In our tests it moved some heavy elements' by next to nothing, and Bi's in Bi₂Se₃ by over half."], "caution": "Some of these results are doubtful; see the notes after them.", "values": {"sites": {"La": {"Vzz_1e21_V_per_m2": -5.13, "asymmetry": 0.96, "isotope": "139La", "quadrupole_coupling_size_MHz": 25.6, "highest_NQR_line_MHz": 4.93}, "Pt1": {"Vzz_1e21_V_per_m2": 24.4, "asymmetry": 0.76, "Vzz_axis": "along c"}, "Pt2": {"Vzz_1e21_V_per_m2": -36.2, "asymmetry": 0.31, "Vzz_axis": "along c (towards a neighbouring B)"}, "Pt3": {"Vzz_1e21_V_per_m2": -27.9, "asymmetry": 0.41, "Vzz_axis": "along a"}, "Pt4": {"Vzz_1e21_V_per_m2": 17.6, "asymmetry": 0.58, "Vzz_axis": "along c"}, "Pt5": {"Vzz_1e21_V_per_m2": -21.5, "asymmetry": 0.88, "Vzz_axis": "at 53° to its shortest bond (to Pt)"}, "B": {"Vzz_1e21_V_per_m2": 1.18, "asymmetry": 0.47, "isotope": "11B", "quadrupole_coupling_size_MHz": 1.16, "highest_NQR_line_MHz": 0.603}}}, "structure": {"cell": {"a": 4.257, "b": 17.209, "c": 5.391}, "sites": [["La", "4d", 0, 0.1199, 0], ["Pt", "2a", 0, 0, 0.4625], ["Pt", "2b", 0.5, 0, 0.8762], ["Pt", "4d", 0, 0.1975, 0.4994], ["Pt", "4e", 0.5, 0.1034, 0.4751], ["Pt", "4e", 0.5, 0.2506, 0.2485], ["B", "2b", 0.5, 0, 0.2659]], "relaxed_in": "r²SCAN", "starting_structure": "a calculated one, made by putting other elements into a structure from the Materials Project or the Crystallography Open Database and relaxing it with the learned potential PET-OMat"}, "ground_state": {"method": "r²SCAN", "program": "dft", "energy_above_hull_meV_per_atom": 0, "magnetic_order": "none"}, "notes_on_the_results": {"notes": ["By Löwdin's projections in the DFT code, Pt1's d orbitals hold 8.98 electrons, and dxy + dx²−y² − (dxz + dyz)/2 − dz² is −0.14, with z along the axis of Vzz; Pt2's d orbitals hold 8.97 electrons, and dxy + dx²−y² − (dxz + dyz)/2 − dz² is +0.19, with z along the axis of Vzz; Pt3's d orbitals hold 8.95 electrons, and dxy + dx²−y² − (dxz + dyz)/2 − dz² is +0.17, with z along the axis of Vzz. These counts move charge from anions to cations, so they compare only between sites with like neighbours, and to about 0.03 electron. A positive imbalance makes Vzz more positive, but uneven p orbitals, which aren't counted, often outweigh it.", "The gradient at Pt1, Pt2, Pt3, Pt4 and Pt5 is what is left of large parts that cancel.", "At La and B, a coarser mesh of k-points may change the gradient by up to a quarter, or by 0.04 × 10²¹ V/m² where it is small.", "We haven't compared a gradient at Pt1, Pt2, Pt3, Pt4 and Pt5 with measurement, so the known error doesn't cover it.", "Where the asymmetry is near 1, Vzz's sign and axis say little."]}, "run_times": {"this_property": ["r²SCAN single point with electric field gradients (11 atoms, 960 k-points): 3.4 min on 4 vCPUs (Intel Xeon).", "r²SCAN single point with electric field gradients on a coarser k-mesh as a check (11 atoms, 432 k-points): 73 s on 4 vCPUs (Intel Xeon).", "r²SCAN single point (11 atoms, 432 k-points): 73 s on 4 vCPUs (AMD EPYC).", "Together these used 23 vCPU-minutes."]}}